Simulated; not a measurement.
{"material": "amorphous SiO₂/largely crystalline HfO₂ with an oxide layer of 75% Sr and 25% Zr", "family": "dipole layers between amorphous silica and largely crystalline hafnia", "design": {"dopant": "Sr", "codopant": "Zr", "share": 25}, "added_cations_1e14_per_cm2": {"Sr": 5.44, "Zr": 1.81}, "method": "Learned potentials made this structure. NEP89 quenched the two films, and PET-MAD relaxed them, and then, with every mass set to 25 u, melted the middle of the stack at 5000 K, held it at 3200 K for 4.5 ps, cooled it to 1400 K in 9 ps and then to 100 K, and relaxed it. r²SCAN at 500 eV (PAW, Γ point, dipole correction) then relaxed it for up to 12 steps, towards 0.12 eV/Å. Atoms tagged 0 stayed where the potentials put them, and those tagged 2 moved as one body. The undoped stacks' and crystalline oxides' values were calculated beforehand in the DFT code, with the same PAW files. A threshold shift is the vacuum step of a blank, which is the same stack with a layer of HfO₂, less this stack's.", "check_against_measurements": "This method missed its check: for six elements, differences between mean shifts were 0.32 V off, where 0.25 was allowed and predicting no change gives 0.44. That supports a large change's direction, and not its size. The other quantities are unchecked. Measured with Sr alone, in other stacks: the most negative of five caps of unknown dose (Kirsch et al., Applied Physics Letters, 2008), whose shifts were 0.25 to 0.6 V in size (Sivasubramani et al., VLSI Symposium 2007). No measured shift was compared for Zr.", "limits": "There is no silicon channel, gate metal or fixed charge, and the layer was put at the interface by hand. The potentials have no explicit long-range electrostatics. PET-MAD's energies favour large dipoles more than r²SCAN's do, so it probably exaggerates differences between layers. The slab's free faces can set its gap. The melt's height is fixed by an assumed volume for each oxide, which the added thickness mostly repeats.", "note": "This is one small glass. Its step scatters from glass to glass by 0.6 to 1.2 V, depending on the layer, so only the mean of many is a prediction. A state's shares are as the DFT code divides it among the atoms, and another division would give other shares.", "zero_of_the_shifts": "The blank only adds HfO₂ to HfO₂, which should shift nothing, yet its vacuum step lies 0.26 ± 0.05 V from that of the stack with no layer, for an unknown cause. So the zero of these shifts is unsure by about that much, and those from the blank were mostly more negative than the measured ones.", "threshold_shift_of_all_cells_V": {"mean": -1.057, "standard_error": 0.075, "cells": 128, "mean_from_the_stack_with_no_layer": -0.793}, "r2SCAN": {"vacuum_step_hafnia_less_silica_eV": -0.51, "slab_gap_eV": 3.769, "highest_filled_state_shares": {"O": 0.93, "Si": 0.0, "Hf": 0.05, "Sr": 0.01, "Zr": 0.0}, "lowest_empty_state_shares": {"O": 0.63, "Si": 0.17, "Hf": 0.03, "Sr": 0.15, "Zr": 0.03}, "threshold_shift_V": -0.506, "largest_force_left_eV_per_angstrom": 0.107, "dopants": {"Sr": {"effective_coordination_number": 5.3, "oxygen_bond_angstrom": 2.513, "share_of_its_oxygens_on_Si": 0.41, "share_of_its_oxygens_on_Hf": 0.59}, "Zr": {"effective_coordination_number": 4.84, "oxygen_bond_angstrom": 2.069, "share_of_its_oxygens_on_Si": 0.22, "share_of_its_oxygens_on_Hf": 0.56}}, "Si_O_Si_bridges": 44, "oxygens_on_one_Si": 8, "O_O_bonds": 0}, "structure_from_the_learned_potentials": {"cell_angstrom": [10.5, 10.5, 29.0], "elements": "O Si O O O Si Si Si Si O O Si O O O O Si O O O O O O Si O Si O O O O O Si O O O O Si O O Si O O Si O Si Si O O O Si Si Si Si O Si Si O Si O O O Si Si O O O O O O O O O O Hf O O O Hf Hf Hf O O O Hf O O O O Hf Hf Hf Hf O Hf Hf O O O O O Hf Hf O O O Hf Hf Hf O O O O O O O Hf O O O O O O O Hf O O Hf Hf Hf O O Hf O O O O Hf O O O O O O Hf O Sr O Zr O O Zr Sr Sr O O Sr Sr Sr O O O O", "tags": "100111011111110000011000110101110111101010111000010100011101000001110001222211122121211111112122112221212221222211121112211212122111221122112212111111111111111111", "positions_angstrom": [[4.362, 9.407, 11.815], [4.524, 10.298, 5.762], [1.972, 4.996, 6.308], [3.383, 0.07, 9.781], [2.788, 3.563, 13.057], [3.893, 2.782, 12.134], [3.104, 3.962, 6.878], [0.506, 9.416, 11.774], [5.634, 8.753, 11.005], [0.718, 8.834, 10.247], [0.59, 5.032, 12.675], [1.412, 8.725, 14.535], [3.543, 2.914, 10.54], [7.356, 3.67, 10.644], [4.598, 0.019, 7.4], [3.506, 0.895, 5.098], [0.924, 6.164, 6.773], [7.426, 4.479, 6.155], [9.435, 8.549, 8.472], [0.949, 10.215, 15.012], [7.048, 9.394, 11.5], [1.912, 10.171, 6.703], [0.801, 6.593, 8.342], [9.848, 1.529, 6.106], [1.737, 10.445, 11.859], [1.295, 3.897, 13.713], [3.828, 8.836, 5.538], [7.552, 1.431, 11.943], [4.62, 3.964, 6.211], [4.353, 5.282, 10.753], [2.595, 6.736, 11.877], [0.039, 7.64, 9.35], [3.237, 8.404, 8.056], [5.436, 3.11, 12.436], [5.367, 7.496, 16.247], [4.555, 5.939, 13.542], [3.271, 0.049, 11.409], [7.57, 10.186, 7.355], [7.75, 3.868, 13.231], [2.565, 8.672, 6.582], [9.543, 10.109, 11.957], [9.697, 3.078, 6.512], [7.039, 3.002, 12.094], [5.511, 7.304, 11.695], [4.22, 6.282, 12.037], [2.15, 1.126, 5.981], [9.974, 0.565, 7.419], [9.91, 5.659, 6.389], [6.497, 2.114, 6.742], [3.278, 4.389, 9.924], [7.138, 0.727, 6.171], [8.163, 0.107, 11.249], [8.919, 4.444, 6.861], [8.658, 4.427, 8.479], [4.135, 9.626, 8.684], [7.306, 4.718, 9.363], [5.409, 8.941, 9.432], [1.27, 5.859, 11.435], [6.092, 4.233, 8.357], [3.775, 1.209, 12.396], [2.488, 2.455, 6.877], [8.942, 10.105, 8.237], [6.124, 3.7, 6.814], [1.508, 7.546, 6.099], [8.492, 1.073, 5.326], [7.406, 6.167, 9.978], [8.532, 0.252, 9.682], [10.444, 6.606, 10.722], [3.309, 4.565, 8.343], [6.03, 0.002, 5.226], [0.724, 1.404, 5.249], [1.769, 4.792, 10.349], [3.582, 2.769, 22.084], [5.333, 3.885, 22.365], [0.086, 5.296, 21.883], [5.326, 5.256, 23.834], [7.112, 7.227, 18.333], [6.911, 0.104, 19.769], [7.122, 5.791, 19.735], [7.085, 1.302, 23.474], [7.083, 0.046, 21.892], [3.532, 4.14, 18.205], [1.832, 0.006, 23.846], [5.281, 2.948, 18.543], [7.08, 8.02, 22.075], [5.314, 9.361, 20.19], [1.895, 9.364, 20.275], [8.909, 6.041, 15.761], [1.87, 8.142, 18.629], [3.641, 0.252, 19.738], [0.052, 5.61, 19.787], [8.809, 3.168, 18.352], [3.571, 5.296, 21.883], [0.165, 5.768, 16.333], [8.836, 3.884, 22.368], [8.829, 5.259, 23.835], [7.073, 4.387, 18.221], [5.274, 4.173, 20.22], [8.838, 0.007, 23.844], [5.333, 0.007, 23.848], [5.33, 9.137, 22.375], [3.541, 5.519, 19.731], [3.58, 0.045, 21.891], [3.511, 9.442, 18.139], [0.085, 2.769, 22.086], [3.576, 6.547, 23.468], [1.833, 3.887, 22.371], [1.83, 2.779, 18.528], [0.084, 0.047, 21.887], [0.079, 8.021, 22.078], [5.336, 2.449, 23.894], [1.825, 7.7, 23.898], [8.91, 4.106, 20.188], [5.209, 6.671, 19.795], [10.25, 1.877, 18.885], [3.584, 1.3, 23.474], [5.805, 2.611, 16.606], [8.931, 6.663, 20.047], [0.091, 4.367, 17.972], [1.836, 2.449, 23.902], [5.331, 7.697, 23.896], [8.781, 2.696, 16.327], [7.412, 1.704, 18.583], [7.078, 6.55, 23.464], [0.477, 9.58, 18.136], [7.076, 5.295, 21.879], [5.288, 8.018, 18.14], [8.831, 9.137, 22.371], [0.085, 1.298, 23.475], [1.32, 1.974, 16.689], [0.314, 6.889, 18.027], [0.194, 0.158, 19.769], [7.087, 2.77, 22.081], [8.826, 7.699, 23.895], [8.803, 9.835, 20.077], [1.762, 4.118, 20.168], [1.829, 9.137, 22.372], [3.578, 8.02, 22.084], [5.322, 1.43, 19.968], [0.988, 7.494, 15.533], [1.83, 5.257, 23.845], [8.834, 2.45, 23.901], [1.922, 1.363, 19.973], [0.079, 6.551, 23.468], [0.382, 2.598, 13.938], [8.417, 5.881, 12.053], [5.661, 0.181, 15.259], [6.985, 0.892, 16.457], [0.668, 8.416, 13.05], [6.564, 9.848, 17.868], [10.328, 1.411, 15.53], [5.394, 8.645, 14.193], [3.412, 6.285, 15.623], [1.465, 4.707, 15.114], [3.026, 8.718, 14.557], [8.886, 8.468, 17.396], [3.293, 0.456, 16.035], [7.075, 4.484, 15.566], [8.759, 0.085, 15.884], [3.373, 6.864, 18.038], [3.612, 1.663, 18.177], [1.816, 6.698, 20.088]]}, "structure_after_r2SCAN": {"cell_angstrom": [10.5, 10.5, 29.0], "elements": "O Si O O O Si Si Si Si O O Si O O O O Si O O O O O O Si O Si O O O O O Si O O O O Si O O Si O O Si O Si Si O O O Si Si Si Si O Si Si O Si O O O Si Si O O O O O O O O O O Hf O O O Hf Hf Hf O O O Hf O O O O Hf Hf Hf Hf O Hf Hf O O O O O Hf Hf O O O Hf Hf Hf O O O O O O O Hf O O O O O O O Hf O O Hf Hf Hf O O Hf O O O O Hf O O O O O O Hf O Sr O Zr O O Zr Sr Sr O O Sr Sr Sr O O O O", "tags": "100111011111110000011000110101110111101010111000010100011101000001110001222211122121211111112122112221212221222211121112211212122111221122112212111111111111111111", "positions_angstrom": [[4.491, 9.502, 11.784], [4.524, 10.298, 5.762], [1.972, 4.996, 6.308], [3.377, 0.056, 9.782], [2.767, 3.58, 13.009], [3.869, 2.753, 12.11], [3.104, 3.962, 6.878], [0.516, 9.361, 11.688], [5.672, 8.738, 10.951], [0.758, 8.852, 10.15], [0.553, 5.01, 12.567], [1.364, 8.655, 14.327], [3.503, 2.842, 10.513], [7.247, 3.225, 10.407], [4.598, 0.019, 7.4], [3.506, 0.895, 5.098], [0.924, 6.164, 6.773], [7.426, 4.479, 6.155], [9.435, 8.549, 8.472], [0.81, 10.127, 14.729], [7.136, 9.259, 11.421], [1.912, 10.171, 6.703], [0.801, 6.593, 8.342], [9.848, 1.529, 6.106], [1.769, 10.335, 11.863], [1.208, 3.815, 13.553], [3.828, 8.836, 5.538], [7.52, 1.289, 12.009], [4.62, 3.964, 6.211], [4.362, 5.186, 10.704], [2.623, 6.654, 11.838], [0.044, 7.643, 9.324], [3.237, 8.404, 8.056], [5.424, 3.024, 12.394], [5.24, 7.277, 15.996], [4.657, 5.81, 13.442], [3.29, 0.028, 11.416], [7.57, 10.186, 7.355], [7.754, 3.838, 13.0], [2.565, 8.672, 6.582], [9.582, 10.082, 11.916], [9.697, 3.078, 6.512], [7.02, 2.881, 11.967], [5.423, 7.294, 11.592], [4.246, 6.196, 11.962], [2.15, 1.126, 5.981], [9.974, 0.565, 7.419], [9.91, 5.659, 6.389], [6.497, 2.114, 6.742], [3.257, 4.321, 9.905], [7.138, 0.727, 6.171], [8.18, 0.041, 11.238], [8.919, 4.444, 6.861], [8.658, 4.427, 8.479], [4.135, 9.626, 8.684], [7.317, 4.544, 9.431], [5.433, 8.948, 9.384], [1.268, 5.844, 11.358], [6.092, 4.233, 8.357], [3.658, 1.207, 12.444], [2.488, 2.455, 6.877], [8.942, 10.105, 8.237], [6.124, 3.7, 6.814], [1.508, 7.546, 6.099], [8.492, 1.073, 5.326], [7.422, 5.86, 10.293], [8.536, 0.248, 9.675], [10.458, 6.626, 10.676], [3.309, 4.565, 8.343], [6.03, 0.002, 5.226], [0.724, 1.404, 5.249], [1.75, 4.746, 10.301], [3.32, 2.778, 21.651], [5.07, 3.895, 21.933], [-0.177, 5.305, 21.451], [5.063, 5.266, 23.402], [6.886, 7.295, 18.057], [6.642, 0.127, 19.346], [6.876, 5.779, 19.342], [6.823, 1.312, 23.042], [6.82, 0.055, 21.46], [3.278, 4.18, 17.741], [1.569, 0.016, 23.414], [5.03, 2.947, 18.121], [6.817, 8.029, 21.643], [5.053, 9.37, 19.757], [1.638, 9.375, 19.831], [8.74, 6.044, 15.053], [1.593, 8.163, 18.18], [3.372, 0.255, 19.303], [-0.227, 5.631, 19.375], [8.545, 3.183, 17.91], [3.308, 5.306, 21.451], [-0.106, 5.776, 15.943], [8.573, 3.894, 21.935], [8.566, 5.268, 23.402], [6.83, 4.43, 17.755], [5.018, 4.173, 19.776], [8.575, 0.016, 23.412], [5.07, 0.017, 23.415], [5.067, 9.147, 21.942], [3.265, 5.53, 19.314], [3.317, 0.054, 21.458], [3.262, 9.454, 17.701], [-0.178, 2.779, 21.653], [3.313, 6.557, 23.036], [1.57, 3.896, 21.939], [1.582, 2.788, 18.108], [-0.178, 0.056, 21.454], [-0.184, 8.03, 21.646], [5.074, 2.459, 23.462], [1.562, 7.709, 23.466], [8.62, 4.116, 19.749], [4.948, 6.665, 19.425], [9.977, 1.904, 18.481], [3.321, 1.309, 23.042], [5.526, 2.616, 16.165], [8.677, 6.672, 19.702], [-0.22, 4.394, 17.534], [1.573, 2.458, 23.469], [5.068, 7.706, 23.464], [8.517, 2.598, 15.91], [7.128, 1.741, 18.174], [6.815, 6.559, 23.031], [0.226, 9.628, 17.708], [6.813, 5.305, 21.447], [5.037, 8.007, 17.822], [8.568, 9.147, 21.938], [-0.178, 1.308, 23.042], [1.063, 1.95, 16.309], [-0.03, 6.912, 17.624], [-0.06, 0.188, 19.35], [6.824, 2.78, 21.648], [8.563, 7.709, 23.463], [8.545, 9.873, 19.616], [1.505, 4.138, 19.726], [1.566, 9.147, 21.939], [3.316, 8.03, 21.652], [5.051, 1.435, 19.546], [0.97, 7.418, 15.319], [1.567, 5.267, 23.413], [8.571, 2.459, 23.469], [1.666, 1.382, 19.542], [-0.184, 6.561, 23.036], [0.309, 2.499, 13.602], [8.608, 5.946, 12.337], [5.508, 0.17, 14.865], [6.799, 0.925, 16.052], [0.62, 8.249, 12.869], [6.318, 9.868, 17.452], [10.113, 1.312, 15.166], [5.359, 8.518, 14.06], [3.262, 6.092, 15.411], [1.275, 4.596, 14.973], [2.968, 8.688, 14.321], [8.614, 8.552, 17.135], [3.164, 0.556, 15.563], [6.686, 4.57, 15.153], [8.537, 0.004, 15.491], [3.128, 6.89, 17.677], [3.358, 1.69, 17.76], [1.534, 6.722, 19.646]]}, "run_times": ["melt and quench of 2 cells with the learned potential PET-MAD, 64 runs (162 atoms): 3,407 to 6,170 s each on 4 vCPUs (AMD EPYC).", "r²SCAN relaxation, 128 runs (162 atoms): 111 to 1,262 s each on 16 vCPUs (AMD EPYC, Intel Xeon).", "HSE06 single point, 4 runs (162 atoms): 439 to 702 s each on 16 vCPUs (AMD EPYC)."]}